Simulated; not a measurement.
{"formula": "Zn5Se4S", "space_group": "R3m", "property": "point defect", "of": {"defect": "F on Se's site", "site": ["Se", "3a", 0, 0, 0.1474]}, "method": {"name": "HSE06 supercell at one k-point, with the atoms held where r²SCAN left them after a search in PBEsol, and corrected for its size", "program": "VASP 6.6.1, with our DFT code for the band gap and the permittivities, and pydefect 0.10.1 for the correction", "known_error": "Twenty donors' levels were 0.13 eV from measured ones on average, but the eight deeper than 0.1 eV were 0.3 off and the worst 1.2."}, "notes": ["Only the nearest neighbours are listed, so longer bonds may be left out.", "The remaining notes are on the crystal's structure and ground state.", "The gap in r²SCAN is typically 20 to 30% too narrow, by our tests."], "caution": "Some of these results are doubtful; see the notes after them.", "structure": {"cell": {"a": 3.967, "c": 48.6}, "sites": [["Zn", "3a", 0, 0, 0], ["Zn", "3a", 0, 0, 0.1978], ["Zn", "3a", 0, 0, 0.3956], ["Zn", "3a", 0, 0, 0.5988], ["Zn", "3a", 0, 0, 0.7968], ["Se", "3a", 0, 0, 0.1474], ["Se", "3a", 0, 0, 0.5484], ["Se", "3a", 0, 0, 0.7464], ["Se", "3a", 0, 0, 0.9495], ["S", "3a", 0, 0, 0.3476]], "relaxed_in": "r²SCAN", "starting_structure": "a calculated one from the Materials Project"}, "values": {"host_band_gap_eV": 2.45, "stable_charges": [1, -1], "transition_levels": [{"charges": "+1/-1", "above_valence_band_eV": 2.04, "below_conduction_band_eV": 0.42}]}, "ground_state": {"method": "r²SCAN", "program": "our DFT code", "energy_above_hull_meV_per_atom": 8, "magnetic_order": "none"}, "repeats": [{"of": "the study of a defect in HSE06", "report": ["Our DFT code repeated one HSE06 run for each charge that counts, on the structure that was picked from VASP's runs, with its own PAW files. Counting from the valence-band top, it has (+1/−1) at 2.03 eV (2.04 eV). VASP's values are in brackets. The gap, the step from the supercell's k-point to the true valence-band top and the permittivity weren't repeated. Our DFT code's orbitals weren't examined, so VASP's runs decide which states count."], "run_times": {"this_calculation": ["Our DFT code, HSE06 single point, 4 runs (70 atoms, 1 k-point): from 1.9 min to 3.5 min (spin-polarised) on 16 vCPUs (AMD EPYC), summing to 10 min.", "pydefect, finite-size charge corrections, 2 runs: 2 to 3 s each on 4 vCPUs (AMD EPYC).", "Our DFT code, r²SCAN single point with band energies (10 atoms, 100 k-points, bands at 26 k-points): 17 s on 4 vCPUs (AMD EPYC).", "Together these used 2.7 vCPU-hours."]}}], "notes_on_the_results": {"notes": ["Charges from +1 to −1 were calculated, in a supercell of 70 atoms whose images lie 10.5 Å apart. There, at one mean-value k-point, away from Γ, VASP relaxed twelve defect structures with PBEsol, and then, with r²SCAN, the best at each charge that the defect held. A relaxation stops, often at its first step in the second functional, once it is predicted to gain under 4 meV more in the first or 8 meV in the second, and that gain is counted. One that runs out of steps may have up to 50 meV left. The size correction (after Kumagai and Oba) uses a static permittivity of 9.3 to 9.4 by axis. Of three sites it is on the one that is lowest at a charge of +1, by 0.20 and 0.21 eV in PBEsol. Its other charges were started only there, and on another site its levels may differ. Of the four sites that Se has, only three were calculated.", "VASP then ran HSE06 on four of the defect's structures and on the perfect cell, with the atoms held. Those are the states that were stable in r²SCAN or might become so, and the hybrid hasn't tested any other charge. The valence-band top is the perfect cell's highest level, moved by r²SCAN's step from its k-point to the true top, and the gap of 2.5 eV is HSE06's by our DFT code.", "As the Fermi level rises through the gap, the defect's charge goes from +1 to −1. (+1/−1) lies 2.04 eV above the valence-band top and 0.42 eV below the conduction-band bottom. It takes more than one electron at once (negative U), and there the charge 0 lies 0.39 eV higher by a hydrogen-like estimate.", "Counting from the valence-band top, the study from r²SCAN's energies, in the same gap, has (+1/−1) at 1.89 eV.", "At a charge of +1, it has 3 Zn at 2.11 to 2.44 Å, where Se had 4 Zn at 2.44 Å (of which 1 Zn is now 3.57 Å away), and lies 0.6 Å off the site. At a charge of −1, it has 2 Zn at 1.99 Å, where Se had 4 Zn at 2.44 Å (of which 2 Zn are now 2.72 to 2.99 Å away), and lies 1.1 Å off the site, and one Zn atom has moved 0.9 Å towards the defect's site.", "HSE06 often makes so wide a gap too narrow, by a few tenths of an eV or, in the widest, by over 2 eV, so levels may lie further from one edge or both than is given, and one just inside the true gap may be missed."]}, "run_times": {"this_property": ["Our DFT code, r²SCAN single point (10 atoms, 49 k-points): 9 s on 4 vCPUs (AMD EPYC).", "Our DFT code, HSE06 single point (10 atoms, 49 k-points): 25 s on 16 vCPUs (AMD EPYC).", "Our DFT code, r²SCAN single point with band energies (10 atoms, 100 k-points, bands at 4 k-points): 13 s on 4 vCPUs (AMD EPYC).", "Our DFT code, r²SCAN DFPT Γ-point phonons, permittivity and Born charges with their ground state (10 atoms, 100 k-points, further k-points of its own for the field's response): 76 s on 16 vCPUs (AMD EPYC).", "pydefect, finite-size charge corrections, 17 runs: 2 to 6 s each on 4 vCPUs, summing to 48 s.", "Its runs, timed or not, include those on the perfect crystal, and the semilocal search for the defect's structures."]}}